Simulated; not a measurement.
{"formula": "NbGe2", "space_group": "P6_422", "property": "orbital make-up of the electronic states", "method": {"name": "r²SCAN, with Löwdin's projections of the states", "program": "our DFT code", "known_error": "In our tests on 61 crystals, our DFT code and VASP agreed within 0.05 eV on a centre and 1 point on a share nine times in ten, but another choice of orbitals often changes a share by 10 to 60% of itself, and typically moves a centre by 0.1 eV, or by 0.3 for an early metal's d and 0.7 for a metal's p."}, "notes": ["Our DFT code projects the states on free atoms' orbitals, made orthogonal by Löwdin's method, and our own script averages over energy, so counts and shares are approximate.", "A shell's centre is the mean energy of the middle 80% of its filled states, over all its element's atoms, and its marks are the means around their 10% and 90% points. Its count includes its share of the bonds, so a formally empty shell has one too.", "Energies are from the Fermi level, and states are counted down to −17 eV. A shell may have gaps between its marks, so its centre is a mean and needn't be a level. Weight in a distant band can pull a mark far out, and the centre too.", "Densities of states are of both spins, and are converged to about 5%, except beside narrow peaks and in dips. Those at the Fermi level are averaged over about 0.1 eV, so beside a steep edge they take in its tail.", "The rest of the states lies in shells that aren't named, such as most elements' outer s, or in no orbital, as between the atoms. Most metals' empty p shells aren't projected on, so their neighbours' counts and shares take in part of that weight."], "structure": {"cell": {"a": 4.979, "c": 6.776}, "sites": [["Nb", "3c", 0.5, 0, 0], ["Ge", "6i", 0.1633, 0.3266, 0]], "relaxed_in": "r²SCAN", "starting_structure": "a calculated one from the Alexandria database"}, "values": {"filled_shells": {"Nb 4d": {"electrons_per_atom": 4.5, "centre_eV": -2.65, "lower_mark_eV": -7.3, "upper_mark_eV": -0.7}, "Ge 4s": {"electrons_per_atom": 1.3, "centre_eV": -8.85, "lower_mark_eV": -12.1, "upper_mark_eV": -3.6}, "Ge 4p": {"electrons_per_atom": 2.6, "centre_eV": -4.0, "lower_mark_eV": -9.5, "upper_mark_eV": -1.5}}, "states_at_the_fermi_level_per_eV_per_atom": 0.47, "mean_states_per_eV_per_atom_in_ranges_from_the_fermi_level": {"−1.5 to 0 eV": 0.34, "−0.3 to 0 eV": 0.36, "0 to 0.3 eV": 0.37, "0 to 1.5 eV": 0.36}, "shares_at_the_fermi_level_percent": {"Nb 4d": 70, "Ge 4p": 22, "Ge 4s": 5, "the rest": 3}, "states_at_the_fermi_level_per_eV_per_atom_of_its_element": {"Nb 4d": 0.99, "Ge 4s": 0.033, "Ge 4p": 0.16}}, "ground_state": {"method": "r²SCAN", "program": "our DFT code", "energy_above_hull_meV_per_atom": 0, "magnetic_order": "none"}, "notes_on_the_results": {"notes": ["Within 1.5 eV of the Fermi level the density of states, per eV and atom and averaged over about 0.1 eV, is highest (0.64) at the lower end of that range. Within 1.5 eV of the Fermi level it is lowest (0.18) at −0.45 eV."]}, "run_times": {"this_property": ["Our DFT code, r²SCAN single point with density of states (9 atoms, 384 k-points, 2,250-point k-mesh for the density of states): 57 s on 4 vCPUs (AMD EPYC)."]}}